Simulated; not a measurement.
{"title": "Zr dissolved in PtAl₂", "series": ["Guests in PtAl₂, on the Al site", "Guests in PtAl₂, on the Pt site", "Zr in intermetallic compounds, on a host atom's site"], "method": "Plane-wave PAW DFT in our DFT code, in a neutral periodic cell of the ideal crystal, of fixed size, at 0 K, with no zero-point energy or spin–orbit coupling. The learned potential PET-OMat-S 1.0 proposed starting structures, and gives none of the values. r²SCAN relaxed them with quicker settings: a 2×2×2 k-mesh, a smearing of 0.2 eV, coarser grids, larger cores for a host's late metals, and plane waves that fade out around 390 eV. r²SCAN's energies are single points at those structures, on a 6×6×6 mesh (interpolated from a coarser one) with that cutoff at 570 eV and a search for lower electronic and magnetic states, and are extrapolated from a smearing of 0.1 eV to none. PBEsol, RPBE and optB86b-vdW gave single points on the coarse mesh, with spin only where r²SCAN has moments and with those structures stretched to each one's own lattice, and take r²SCAN's correction for the mesh.", "definitions": "A solution energy is that of putting one guest atom in the crystal, and is positive where that costs energy. The guest comes from hexagonal close-packed Zr. A removed host atom goes to a reservoir at either of two limits. Each is where the host meets that pure element (face-centred cubic Pt; face-centred cubic Al) or, if that comes first, where the other element's vacancies cost nothing. Each method has its own limits, which are named as in r²SCAN. These are outer bounds, which ignore antisites, the host's other compounds and any that the guest would form. A relaxation volume is by how much the defect would swell a free crystal, from the cell's pressure. The strain energy is roughly what that swelling would take off the solution energy, and hasn't been taken off. A route's highest saddle includes the making of any vacancy, and so is its activation energy in equilibrium, along its easiest direction. Routes and sites that aren't listed aren't compared, and may be lower.", "known_errors": "These solution energies haven't been checked against measurements. In compounds, activation energies were on average 51% off the measured ones, and 9 of 10 were too high. That misses our mark for the values. In tests, a final mesh 1.6 times as dense moved 9 solution energies by 0.03 eV on average (0.9% of their size, and 0.06 eV at most). Cells of twice the size moved 15 solution energies by 0.05 eV on average (1.4% of their size, and 0.19 eV at most). VASP in our DFT code's place moved 9 solution energies by 0.01 eV on average (0.3% of their size, and 0.03 eV at most).", "host": {"name": "PtAl₂", "structure": "fluorite", "space_group": "Fm-3m (225)", "r²SCAN lattice constants, Å": [5.906, 5.906, 5.906], "r²SCAN bulk modulus, GPa": 141, "supercell": "96 sites, at least 11.81 Å from their images", "formation energy, eV per atom": {"r²SCAN": -0.97, "PBEsol": -0.87, "RPBE": -0.88, "optB86b-vdW": -0.88}, "r²SCAN mean Bader charges, e": {"Pt": -4.03, "Al": 2.02}, "r²SCAN chemical potentials, in eV from the pure elements'": {"Pt-rich": {"Pt": 0.0, "Al": -1.45}, "Al-rich": {"Pt": -2.9, "Al": 0.0}}}, "sites": {"on the Pt site": {"solution energy, eV": {"against pure Pt": {"r²SCAN": 4.54, "PBEsol": 4.3, "RPBE": 4.21, "optB86b-vdW": 4.27}, "Pt-rich": {"r²SCAN": 4.54, "PBEsol": 4.3, "RPBE": 4.21, "optB86b-vdW": 4.27}, "Al-rich": {"r²SCAN": 1.64, "PBEsol": 1.7, "RPBE": 1.57, "optB86b-vdW": 1.62}}, "agreement": "r²SCAN, PBEsol, RPBE and optB86b-vdW put its value against pure Pt from 4.21 to 4.54 eV, a spread of 7% of r²SCAN's value.", "in r²SCAN": {"guest's nearest atoms' distances, Å": {"Al": [2.71, 2.71, 2.71, 2.71, 3.04, 3.04, 3.04, 3.04], "Pt": [3.48, 3.48, 3.48, 3.48]}, "guest's Bader charge, e": 0.58, "guest's Bader volume, Å³": 20.2, "guest's moment, μB": 0.0, "relaxation volume, Å³": 9.8, "those distances in the perfect crystal, Å": {"Al": [2.56, 2.56, 2.56, 2.56, 2.56, 2.56, 2.56, 2.56]}, "guest's distance from the site, Å": 1.02, "largest move of a host atom, Å": 0.58, "strain energy of the fixed cell, eV": 0.03, "atoms around the guest (x y z from it, Å)": "Al -1.86 1.86 -0.64; Al 1.86 -1.86 -0.64; Al -1.86 -1.86 -0.64; Al 1.86 1.86 -0.64; Al 1.41 -1.41 2.29; Al -1.41 1.42 2.29; Al 1.41 1.42 2.29; Al -1.41 -1.41 2.29; Pt 0.00 -2.93 -1.87; Pt -2.93 0.00 -1.87; Pt 2.93 0.00 -1.87; Pt 0.00 2.93 -1.87"}}, "on the Al site": {"solution energy, eV": {"against pure Al": {"r²SCAN": 0.47, "PBEsol": 0.5, "RPBE": 0.45, "optB86b-vdW": 0.52}, "Pt-rich": {"r²SCAN": -0.98, "PBEsol": -0.8, "RPBE": -0.87, "optB86b-vdW": -0.81}, "Al-rich": {"r²SCAN": 0.47, "PBEsol": 0.5, "RPBE": 0.45, "optB86b-vdW": 0.52}}, "agreement": "r²SCAN, PBEsol, RPBE and optB86b-vdW put its value against pure Al from 0.45 to 0.52 eV, a spread of 15% of r²SCAN's value.", "in r²SCAN": {"guest's nearest atoms' distances, Å": {"Pt": [2.63, 2.63, 2.63, 2.63], "Al": [3.04, 3.04, 3.04, 3.04, 3.05, 3.05]}, "guest's Bader charge, e": 1.7, "guest's Bader volume, Å³": 14.1, "guest's moment, μB": 0.0, "relaxation volume, Å³": 9.7, "those distances in the perfect crystal, Å": {"Pt": [2.56, 2.56, 2.56, 2.56], "Al": [2.95, 2.95, 2.95, 2.95, 2.95, 2.95]}, "guest's distance from the site, Å": 0.0, "largest move of a host atom, Å": 0.09, "strain energy of the fixed cell, eV": 0.03, "atoms around the guest (x y z from it, Å)": "Pt 1.52 -1.52 -1.52; Pt 1.51 1.52 1.52; Pt -1.52 1.52 -1.52; Pt -1.52 -1.52 1.52; Al 3.04 0.00 0.00; Al 0.00 0.00 -3.04; Al 0.00 -3.04 0.00; Al 0.00 3.04 0.00; Al 0.00 0.00 3.05; Al -3.05 0.00 0.00"}}}, "compared": {"Pt-rich": {"lowest of these sites": {"r²SCAN": "Al site", "PBEsol": "Al site", "RPBE": "Al site", "optB86b-vdW": "Al site"}, "each route's highest saddle over the guest on its lowest site, eV": {"by Al vacancies": {"r²SCAN": 1.83, "PBEsol": 1.96, "RPBE": 1.55, "optB86b-vdW": 1.77}}}, "Al-rich": {"lowest of these sites": {"r²SCAN": "Al site", "PBEsol": "Al site", "RPBE": "Al site", "optB86b-vdW": "Al site"}, "each route's highest saddle over the guest on its lowest site, eV": {"by Al vacancies": {"r²SCAN": 3.28, "PBEsol": 3.26, "RPBE": 2.87, "optB86b-vdW": 3.1}}}}, "run_times": ["r²SCAN relaxation of the perfect supercell, in our DFT code (96 atoms): 54 s on 16 vCPUs (Intel Xeon).", "r²SCAN single points at the full cutoff, on the fine mesh with a search for lower electronic states, and on the coarse mesh, in our DFT code, 3 runs (96 atoms): 28 to 36 s each on one H100.", "single points in PBEsol, RPBE, optB86b-vdW, in our DFT code, 3 runs (96 atoms): 11 to 21 s each on one H100.", "relaxations of a reference crystal or molecule in each functional, in our DFT code, 8 runs (1 to 3 atoms): 6 to 30 s each on 8 vCPUs (AMD EPYC, Intel Xeon).", "a search for single sites' forms with the learned potential PET-OMat-S 1.0, which only proposes structures, 2 runs (96 atoms): 35 to 91 s each on 4 vCPUs (Intel Xeon).", "r²SCAN relaxations of one site, in our DFT code, 2 runs (96 atoms): 43 to 186 s each on 8 vCPUs (AMD EPYC 9755, Intel Xeon 6975P-C)."]}